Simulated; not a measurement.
{"formula": "Ge3N4", "space_group": "P31c", "property": "point defect", "of": {"defect": "O on N's site", "site": ["N", "6c", 0.0032, 0.6835, 0.0428]}, "method": {"name": "HSE06 supercell at one k-point, with the atoms held where r²SCAN left them after a search in PBEsol, and corrected for its size", "program": "VASP 6.6.1, with our DFT code for the band gap and the permittivities, and pydefect 0.10.1 for the correction", "known_error": "Twenty donors' levels were 0.13 eV from measured ones on average, but the eight deeper than 0.1 eV were 0.3 off and the worst 1.2."}, "notes": ["Only the nearest neighbours are listed, so longer bonds may be left out.", "The remaining notes are on the crystal's structure and ground state.", "The gap in r²SCAN is typically 20 to 30% too narrow, by our tests."], "caution": "Some of these results are doubtful; see the notes after them.", "values": {"host_band_gap_eV": 3.8, "stable_charges": [1, -1], "transition_levels": [{"charges": "+1/-1", "above_valence_band_eV": 3.26, "below_conduction_band_eV": 0.54}]}, "structure": {"cell": {"a": 8.215, "c": 5.94}, "sites": [["Ge", "6c", 0.0823, 0.5115, 0], ["Ge", "6c", 0.0859, 0.8326, 0.2963], ["N", "2a", 0, 0, 0.2972], ["N", "2b", "1/3", "2/3", 0.9391], ["N", "6c", 0.0032, 0.6835, 0.0428], ["N", "6c", 0.0447, 0.3884, 0.2722]], "relaxed_in": "r²SCAN", "starting_structure": "a calculated one from the Materials Project"}, "ground_state": {"method": "r²SCAN", "program": "our DFT code", "energy_above_hull_meV_per_atom": 0, "magnetic_order": "none"}, "notes_on_the_results": {"notes": ["Charges from +1 to −3 were calculated, in a supercell of 84 atoms whose images lie 10.1 Å apart. There, at one mean-value k-point, away from Γ, VASP relaxed 22 defect structures with PBEsol, and then, with r²SCAN, the best at each charge that the defect held. A relaxation stops, often at its first step in the second functional, once it is predicted to gain under 4 meV more in the first or 8 meV in the second, and that gain is counted. One that runs out of steps may have up to 50 meV left. The size correction (after Kumagai and Oba) uses a static permittivity of 9.1 to 9.2 by axis. Of three sites it is on the one that is lowest at a charge of +1, by 0.03 and 0.09 eV in PBEsol. Its other charges were started only there, and on another site its levels may differ. Of the four sites that N has, only three were calculated.", "VASP then ran HSE06 on five of the defect's structures and on the perfect cell, with the atoms held. Those are the states that were stable in r²SCAN or might become so, and the hybrid hasn't tested any other charge. The valence-band top is the perfect cell's highest level, moved by r²SCAN's step from its k-point to the true top, and the gap of 3.8 eV is HSE06's by our DFT code.", "As the Fermi level rises through the gap, the defect's charge goes from +1 to −1. (+1/−1) lies 3.26 eV above the valence-band top and 0.54 eV below the conduction-band bottom. It takes more than one electron at once (negative U), and there the charge 0 lies 0.49 eV higher by a hydrogen-like estimate.", "Counting from the valence-band top, the study from r²SCAN's energies, in the same gap, has (+1/−1) at 3.16 eV.", "At a charge of +1, it has 3 Ge at 1.89 to 1.93 Å, where N had 3 Ge at 1.84 Å. At a charge of −1, it has 2 Ge at 1.78 to 1.84 Å, where N had 3 Ge at 1.84 Å (of which 1 Ge is now 2.85 Å away), and lies 1.3 Å off the site.", "HSE06 often makes so wide a gap too narrow, by a few tenths of an eV or, in the widest, by over 2 eV, so levels may lie further from one edge or both than is given, and one just inside the true gap may be missed."]}, "run_times": {"this_property": ["Our DFT code, r²SCAN single point (28 atoms, 36 k-points): 20 s on 4 vCPUs (AMD EPYC).", "Our DFT code, HSE06 single point with band energies (28 atoms, 36 k-points, bands at 1 k-point): 1.8 min on 16 vCPUs (AMD EPYC).", "Our DFT code, r²SCAN single point with band energies (28 atoms, 80 k-points, bands at 4 k-points): 23 s on 4 vCPUs (AMD EPYC).", "Our DFT code, r²SCAN DFPT Γ-point phonons, permittivity and Born charges with their ground state (28 atoms, 80 k-points, further k-points of its own for the field's response): 2.8 min on 16 vCPUs (AMD EPYC).", "pydefect, finite-size charge corrections, 30 runs: 2 to 6 s each on 4 vCPUs (AMD EPYC), summing to 85 s.", "Its runs, timed or not, include those on the perfect crystal, and the semilocal search for the defect's structures."]}}